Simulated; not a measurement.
{"formula": "GeSe2", "space_group": "Fdd2", "property": "surface energy and band edges", "of": {"face": "(1 0 0)", "terminations": ["Se, with 2 Ge at 0.48 Å beneath it as cut", "Se, with Se at 0.12 Å and Ge at 0.72 Å beneath it as cut"]}, "method": {"name": "r²SCAN+rVV10 on a slab", "program": "dft"}, "notes": ["The cut breaks 4.7 Ge–Se (2.36 to 2.38 Å) bonds per nm², for the two new faces together.", "The slab's two sides differ, so its energy and stress are their means, and any pair of numbers is in the order of the terminations.", "The slab is bare and stoichiometric. A learned potential (PET-OMat) chose its cut.", "The remaining notes are on the crystal's structure and ground state.", "The gap in r²SCAN+rVV10 is typically 20 to 30% too narrow, by our tests."], "caution": "Some of these results are doubtful; see the notes after them.", "values": {"mean_surface_energy_J_per_m2": null, "ionisation_energy_eV": null, "electron_affinity_eV": null}, "structure": {"cell": {"a": 12.382, "b": 23.671, "c": 7.163}, "sites": [["Ge", "8a", 0, 0, 0], ["Ge", "16b", 0.1235, 0.1383, -0.0163], ["Se", "16b", 0.0484, 0.0746, 0.2051], ["Se", "16b", 0.0579, 0.1288, 0.6748], ["Se", "16b", 0.0866, 0.2306, 0.0891]], "relaxed_in": "r²SCAN+rVV10", "starting_structure": "a calculated one from the Materials Project", "slab": {"atoms": 72, "thickness_A": 24.8, "surface_cell": {"a": 7.16, "b": 12.37, "gamma": 106.8}}}, "ground_state": {"method": "r²SCAN+rVV10", "program": "dft", "energy_above_hull_meV_per_atom": 11, "magnetic_order": "none"}, "notes_on_the_results": {"notes": ["As cut, the slab has an electric field inside, from a polar cut or from charge that passes between its sides, and it wasn't relaxed. Another termination of this face needn't have one. Such a field tilts a slab's levels, and makes its energy depend on its thickness. So its figures are unreliable, and none is given as a value.", "The remaining notes are on the crystal's structure and ground state.", "The crystal lies 11 meV per atom above another structure of this formula, one from the Materials Project in space group I-42d."], "on_the_method": {"known_error": "None applies, since it gives no value."}}, "run_times": {"this_property": ["The learned potential PET-OMat, first guess at the structure, which DFT may not use (18 atoms): 13 s on 4 vCPUs (AMD EPYC).", "The learned potential PET-OMat, screening and relaxations of candidate slabs, 3 runs (at most 128 atoms): from 89 s (1 face) to 5.8 min (13 faces) on 16 vCPUs, summing to 9.4 min.", "r²SCAN+rVV10 single point, 24 runs: from 14 s (36 atoms, 4 k-points, cell with vacuum) to 13 min (108 atoms, 40 k-points, cell with vacuum) on 16 vCPUs, summing to 64 min.", "r²SCAN+rVV10 single point, 7 runs: from 22 s (18 atoms, 30 k-points) to 4.6 min (18 atoms, 440 k-points) on 4 vCPUs, summing to 10 min.", "r²SCAN+rVV10 relaxation in a fixed cell (36 atoms, 6 k-points, cell with vacuum, 7 steps): 5 s on one H100 GPU.", "r²SCAN+rVV10 relaxation in a fixed cell, 8 runs (cell with vacuum): from 76 s (36 atoms, 9 k-points, 9 steps) to 8.2 min (108 atoms, 6 k-points, 8 steps) on 16 vCPUs, summing to 28 min.", "r²SCAN+rVV10 single point with band energies, 4 runs (cell with vacuum): from 97 s (54 atoms, 6 k-points, bands at 17 k-points) to 8.7 min (108 atoms, 6 k-points, bands at 17 k-points) on 16 vCPUs (AMD EPYC), summing to 17 min.", "r²SCAN+rVV10 single point with band energies, 2 runs (18 atoms, bands at 1 k-point): 17 s (15 k-points) and 28 s (21 k-points) on 4 vCPUs.", "HSE06 single point with band energies (18 atoms, 21 k-points, bands at 3 k-points): 70 s on 16 vCPUs (AMD EPYC).", "HSE06 single point, 3 runs (cell with vacuum): from 6.1 min (36 atoms, 2 k-points) to 34 min (54 atoms, 2 k-points) on 16 vCPUs (AMD EPYC), summing to 67 min.", "HSE06 single point (72 atoms, 2 k-points, cell with vacuum): 12 min on 32 vCPUs (AMD EPYC).", "Together these used 57 vCPU-hours and 5 s of an H100.", "These runs were for 6 cuts of its faces together."]}}